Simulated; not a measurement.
{"formula": "Ba3WO6", "space_group": "Fm-3m", "property": "core-level shift in X-ray photoemission", "of": {"line": "O 1s", "reference": "IrO₂, in space group 136"}, "method": {"name": "r²SCAN without spin–orbit coupling, with a core electron taken out of one atom in a supercell of 40 atoms, and the valence electrons relaxed (ΔSCF). Our own script subtracts the reference crystal's result", "program": "VASP 6.6.1, with our DFT code and pydefect 0.10.1 for a charged supercell's images", "known_error": "In our tests on 16 lines of oxides with a gap, 11 shifts were 0.4 to 1.5 eV above the measured ones, by 1.1 on average, and the others, which were Ti's and those of the narrow-gap Bi₂O₂Se, were up to 0.8 below them."}, "notes": ["The hole leaves the supercell charged. The screening part includes a correction of +0.55 eV for its periodic images, with the electrons' permittivity of 4.2 that our DFT code gives in r²SCAN.", "Counted from the valence band's top, as the known error's measurements of such crystals are too, a shift tells as much of that top as of the atom's charge. Counted from the Fermi level, as most spectra are, the line would lie higher by up to that top's real distance from the conduction band. The top is r²SCAN's, whose error differs between kinds of state, so a small shift between two crystals with unlike tops may be the functional's.", "A positive shift is a higher binding energy than the reference's. The initial-state part is from the level's depth in the ground state, and the screening part is positive where the hole is screened less well than in the reference. Satellites, vibrations and surfaces are left out.", "The level's depth is from the crystal's own cell, and the screening part from two runs of the supercell with the same settings, with the hole and without. There the hole's atom is a species of its own, and the others may have softer PAW files.", "The reference was calculated at its measured structure.", "The remaining notes are on the crystal's structure and ground state.", "A real form can lie above another if it is made at high pressure or temperature. DFT can also misrank two forms, as r²SCAN puts rutile above anatase, and hcp Co above bcc.", "In a wide-gap oxide of Ti, V, Nb, Ta, Mo or W, the gap in r²SCAN is typically 0 to 15% below the measured edge of absorption, by our tests."], "values": {"binding_energy_from_the_valence_band_top_eV": 527.58, "binding_energy_shift_eV": -2.42, "initial_state_part_eV": -3.72, "screening_part_eV": 1.3, "counted_from": "the valence band's top", "reference_counted_from": "the Fermi level"}, "structure": {"cell": {"a": 8.853}, "sites": [["Ba", "4a", 0, 0, 0], ["Ba", "8c", 0.25, 0.25, 0.25], ["W", "4b", 0.5, 0.5, 0.5], ["O", "24e", 0.2831, 0, 0]], "relaxed_in": "r²SCAN", "starting_structure": "a calculated one from the Materials Project"}, "ground_state": {"method": "r²SCAN", "program": "our DFT code", "energy_above_hull_meV_per_atom": 106, "magnetic_order": "none"}, "notes_on_the_results": {"notes": ["The remaining notes are on the crystal's structure and ground state.", "The crystal lies 106 meV per atom above another structure of this formula, one built by analogy with a form of Sr₃WO₆, in space group P1."]}, "run_times": {"this_property": ["Our DFT code, r²SCAN DFPT permittivity and Born charges with their ground state (10 atoms, 4×4×4 k-mesh, 4×4×4 k-mesh for the field's response in a reduced basis): 1.9 min on 4 vCPUs (Intel Xeon).", "pydefect, image-charge correction: 2 s on 4 vCPUs (AMD EPYC).", "Its runs, timed or not, include those on its reference."]}}